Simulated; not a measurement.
{"material": "amorphous SiO₂/largely crystalline HfO₂ with an oxide layer of 50% Al and 50% Mg", "family": "dipole layers between amorphous silica and largely crystalline hafnia", "design": {"dopant": "Al", "codopant": "Mg", "share": 50}, "added_cations_1e14_per_cm2": {"Al": 3.63, "Mg": 3.63}, "method": "Learned potentials made this structure. NEP89 quenched the two films, and PET-MAD relaxed them, and then, with every mass set to 25 u, melted the middle of the stack at 5000 K, held it at 3200 K for 4.5 ps, cooled it to 1400 K in 9 ps and then to 100 K, and relaxed it. r²SCAN in our DFT code at 500 eV (PAW, Γ point, dipole correction) then relaxed it for up to 12 steps, towards 0.12 eV/Å. Atoms tagged 0 stayed where the potentials put them, and those tagged 2 moved as one body. The undoped stacks' and crystalline oxides' values were calculated beforehand in our DFT code, with the same PAW files. A threshold shift is the vacuum step of a blank, which is the same stack with a layer of HfO₂, less this stack's.", "check_against_measurements": {"summary": "This method missed its check against measured shifts twice. At first, against the stack with no layer, only three of La, Al, Y, Mg and Sc had the right sign, where four were asked. The blank was brought in after that, and Ti, Ta, Sr and three lanthanides were tried, the last with Y standing in for them in the melt. Differences between layers were then 0.32 V off (root mean square), where 0.25 was allowed and predicting no change gives 0.44. Against the blank, ten of the 11 shifts were too negative, and two of the three measured as positive weren't reproduced. The most negative shift was about twice the largest reported for it, and for the four new elements with negative measured shifts, differences were no better than predicting none. So the check supports a large change's direction, and not its size. Most measured doses are unknown, and two values are inferred from abstracts. The other elements, and the gap, thickness and energy, are unchecked.", "properties": {"threshold shift": {"bar": "missed, with differences between layers 0.32 V off, where 0.25 was allowed and predicting no change gives 0.44, and two of three measured positive shifts not reproduced", "least_change_taken_as_resolved": "0.75 V"}}}, "limits": "There is no silicon channel, gate metal or fixed charge, and the layer was put at the interface by hand. The potentials have no explicit long-range electrostatics. PET-MAD's energies favour large dipoles more than r²SCAN's do, so it probably exaggerates differences between layers. The slab's free faces can set its gap. The melt's height is fixed by an assumed volume for each oxide, which the added thickness mostly repeats.", "zero_of_the_shifts": "The blank only adds HfO₂ to HfO₂, which should shift nothing, yet its vacuum step lies 0.26 ± 0.05 V from that of the stack with no layer, for an unknown cause. So the zero of these shifts is unsure by about that much, and those from the blank were mostly more negative than the measured ones.", "cells": 128, "threshold_shift_V": {"mean": -0.264, "standard_error": 0.083}, "added_thickness_angstrom": {"mean": 1.737, "standard_error": 0.022}, "slab_gap_r2SCAN_plus_HSE06_opening_eV": {"mean": 4.909, "standard_error": 0.047}, "energy_per_cation_from_crystalline_oxide_eV": {"mean": 0.281, "standard_error": 0.028}, "single_cells_shifts_V": [0.76, -0.96, -0.33, 0.54, 0.51, -0.64, -0.5, 0.17, -0.51, -1.37, 0.72, 1.07, -0.81, -0.37, 0.09, -1.48, -2.25, -0.23, -0.64, -0.2, 0.53, -0.87, 0.95, -0.59, 0.58, -0.69, -0.16, -1.45, -0.03, 0.05, 0.28, -1.08, 0.28, 0.38, 1.08, -3.73, 0.06, -0.3, -0.52, -1.38, -0.72, -0.29, -1.24, -0.03, -1.1, 0.32, -0.98, 1.22, -0.57, 0.55, 0.63, -0.28, -1.19, -0.17, 0.56, 0.07, -0.32, -1.3, 0.5, -0.2, 0.93, 0.35, -0.38, -0.95, -1.76, -1.46, -0.85, -0.56, 1.63, -1.52, 2.65, 1.49, -0.44, 0.04, -0.58, -1.21, -1.79, -1.73, -0.4, -0.77, -0.75, -0.68, -0.68, -0.78, 0.35, -2.02, -2.52, -0.25, -0.28, -0.8, 1.35, -0.0, 0.21, 0.82, -0.17, -0.67, -0.22, -0.88, 0.33, -1.44, -0.77, -1.58, 0.9, -0.18, 1.53, 0.47, -0.0, 0.46, 0.58, -1.29, 1.48, -0.77, 0.5, 0.4, -0.81, -0.58, 0.18, -1.67, -0.56, 0.8, 0.7, 0.31, 0.05, 0.81, 0.38, -0.91, -0.56, 0.24], "report": "Means over 128 cells, each ± its standard error. Of its oxygens, 45% also bind Si and 56% Hf. Its depths have a standard deviation of 1.8 Å.\nMg: effective coordination number 4.2, with Mg–O bonds of 2.02 Å. Of its oxygens, 55% also bind Si and 54% Hf. Its depths have a standard deviation of 2.0 Å.\nAgainst the stack with no layer, Si–O–Si bridges change by −3.2 ± 0.2 a cell, and oxygens on just one Si by +6.6 ± 0.4. Against the blank, whose HfO₂ itself opens about two bridges, they change by −1.2 ± 0.2 and +2.5 ± 0.4.\nThickness added to the stack with no layer: +1.74 ± 0.02 Å. The melt was held 1.72 Å taller, by an assumed 23.8 Å³ for each added cation with its oxygen, so this thickness mostly repeats an input.\nGap of the whole slab: 4.91 ± 0.05 eV, against 5.09 in the blank. It is r²SCAN's mean of 3.82 eV, plus the 1.09 eV that HSE06 adds in 4 of the cells.\nIn r²SCAN the highest filled state lies 95% on O, with 25% in the two unmelted outer layers. In r²SCAN the lowest empty state lies 46% on O, 46% on Hf, 6% on Si, with 61% in the two unmelted outer layers. A state's shares are as our DFT code divides it among the atoms, and another division would give other shares.\nEnergy to take in a cation from Al₂O₃ (space group 167, relaxed in r²SCAN in VASP) and MgO (space group 225, relaxed in r²SCAN in VASP): +0.28 ± 0.03 eV. It includes what the fast quench leaves in the glass.\nr²SCAN's root mean square force on the melted atoms was 0.19 eV/Å before it relaxed them. The largest force left in a cell has a median of 0.10 eV/Å, and is at most 1.48.", "run_times": ["melt and quench of 2 cells with the learned potential PET-MAD, 64 runs (162 atoms): 2,383 to 5,736 s each on 4 vCPUs (AMD EPYC, Intel Xeon).", "r²SCAN relaxation in our DFT code, 128 runs (162 atoms): 90 to 1,083 s each on 16 vCPUs (AMD EPYC, Intel Xeon).", "HSE06 single point in our DFT code, 4 runs (162 atoms): 473 to 665 s each on 16 vCPUs (AMD EPYC, Intel Xeon)."]}